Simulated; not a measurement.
{"formula": "InGaO3", "space_group": "P6_3/mmc", "property": "relaxed structure and ground state", "method": {"name": "LAK", "program": "VASP 6.6.1", "in_general": "The crystal is relaxed with density functional theory in VASP, a plane-wave PAW code, using LAK, a meta-GGA functional, with spin. DFT starts from a learned potential's guess (PET-MAD or PET-OMat) where that lies near the starting structure, and from the starting structure too where the guess goes far. A few collinear magnetic orders are tried wherever a moment survives, and the relaxation keeps the starting symmetry unless such an order lowers it. All this is at 0 K, for perfectly ordered crystals, without zero-point energy, spin–orbit coupling, a Hubbard U or long-range dispersion forces. VASP gives the energies, forces and stresses, and our own optimiser moves the atoms and the cell, with the stress corrected for the finite cutoff."}, "values": {"volume_Å3_per_atom": 11.83, "density_g_per_cm3": 6.53, "formation_energy_eV_per_atom": -2.06, "band_gap_eV": 2.26, "least_direct_gap_eV": 2.49, "magnetic_order": "none"}, "structure": {"cell": {"a": 3.355, "c": 12.133}, "sites": [["In", "2a", 0, 0, 0], ["Ga", "2c", "1/3", "2/3", 0.25], ["O", "2b", 0, 0, 0.25], ["O", "4f", "1/3", "2/3", 0.0872]], "relaxed_in": "LAK", "starting_structure": "a measured one from the Crystallography Open Database", "before_relaxation": {"space_group": "P6_3/mmc", "cell": {"a": 3.31, "c": 12.039}, "sites": [["In", "2a", 0, 0, 0], ["Ga", "2c", "1/3", "2/3", 0.25], ["O", "2b", 0, 0, 0.25], ["O", "4f", "1/3", "2/3", 0.0861]]}}, "measured": ["Measured at an unlisted temperature: a = 3.310 Å and c = 12.039 Å (Shannon and Prewitt, Journal of Inorganic and Nuclear Chemistry 30, 1389, 1968; COD 4031807). The relaxed volume is 3.5% larger. In the measured cell, the relaxed fractional coordinates put every atom within 0.02 Å of its measured place."], "notes_on_the_results": {"notes": ["Relaxed InGaO₃: space group P6_3/mmc, 10 atoms in the primitive cell, 11.83 Å³ per atom, 6.53 g/cm³", "Neighbours: In has 6 O at 2.21 Å [InO₆ octahedron, angles 81 to 99°]. Ga has 5 O (3 at 1.94 and 2 at 1.98 Å) [GaO₅ trigonal bipyramid]. O1 has 3 Ga at 1.94 Å. O2 has 1 Ga at 1.98 Å and 3 In at 2.21 Å. The shortest In–In distance is 3.36 Å, Ga–Ga 3.36 Å and In–Ga 3.60 Å.", "Formation energy: −2.060 eV per atom, from tetragonal In (space group I4/mmm), α-Ga (space group Cmce) and O₂ molecules.", "Magnetism: no moments survive from a start with parallel spins.", "Band gap (LAK): 2.26 eV, indirect, from a point near k = (0.25, 0, 0) to Γ. The least direct gap is 2.49 eV, at Γ. Here k is in the reciprocal axes of the conventional cell."]}, "run_times": {"this_calculation": ["VASP, LAK single point, 2 runs (10 atoms): 2.3 min (72 k-points, spin-polarised, light settings) and 4.9 min (243 k-points) on 4 vCPUs.", "The learned potential PET-OMat, finite-difference Hessian to precondition DFT's relaxation (10 atoms): 9 s on 4 vCPUs (Intel Xeon).", "VASP, LAK relaxation (10 atoms, 72 k-points, 3 steps): 6.4 min on 4 vCPUs (Intel Xeon).", "VASP, LAK single point with band energies (10 atoms, 98 k-points, bands at 71 k-points): 9.2 min on 4 vCPUs (AMD EPYC).", "Together these used 92 vCPU-minutes."]}}